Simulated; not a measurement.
{"formula": "Zr6PtAl2", "space_group": "P-62m", "property": "optical response and colour of a metal", "method": {"name": "r²SCAN", "program": "dft", "known_error": "In our tests on 21 metals, its reflectance near 633 nm missed the measured one by 4 percentage points in the median, but by 19 to 28 in copper, TiN and AuAl₂, and in an earlier test by 38 in VN."}, "notes": ["The spectrum is that of independent particles, without local fields or spin–orbit coupling. The free electrons' damping isn't calculated, but taken as 0.1 eV. The transitions between bands are smeared by 0.1 eV, and their lifetimes, which would smooth peaks and dips, are left out.", "A reflectance is a flat surface's at normal incidence, and the colour is that of its mirror reflection in daylight. They and ε are means over polarisations. The film is free-standing and has that mean ε, and the sunlight is AM1.5G. The sphere is far smaller than the wavelength, and a value for a range is a mean over photon energy. The dip is the lowest clear local minimum from 390 to 750 nm, and its place is only rough.", "The lowest plasmon is taken as the first energy at which ε₁ rises through zero with an ε₂ under 2, or under 5 if that zero is sharp. The strongest peak of energy loss can lie far higher. Over 8 eV ε₁ often grazes zero, so the plasmon can be many eV wide, and another zero could have counted. Its energy hasn't been tested against measurement."], "structure": {"cell": {"a": 8.007, "c": 3.403}, "sites": [["Zr", "3f", 0.4019, 0, 0], ["Zr", "3g", 0.7354, 0, 0.5], ["Pt", "1a", 0, 0, 0], ["Al", "2d", "1/3", "2/3", 0.5]], "relaxed_in": "r²SCAN", "starting_structure": "a calculated one from the Open Quantum Materials Database"}, "values": {"unscreened_plasma_energy_of_free_electrons_eV": 3.85, "least_unscreened_plasma_energy_over_polarisations_eV": 2.43, "polarisation_of_plasmon_and_onset": "along c", "lowest_plasmon_eV": 15.57, "interband_onset_eV": null, "reflectance_percent": {"450 nm": 59, "550 nm": 53, "633 nm": 53, "650 nm": 53}, "permittivity_at_633_nm": {"ε1": 4.1, "ε2": 23}, "dip_in_reflectance": {"wavelength_nm": 520, "reflectance_percent": 52}, "interband_ε2": {"0.5 eV": 47, "0.75 eV": 32, "1 eV": 23, "1.25 eV": 20, "1.5 eV": 21, "2 eV": 23, "3 eV": 14, "5 eV": 9.0}, "colour_CIELAB": {"L*": 78, "a*": 2, "b*": -4, "C*": 4}, "sunlight_absorbed_by_an_opaque_piece_percent": 43, "daylight_through_a_10_nm_film_percent": 20, "width_of_hyperbolic_range_eV": 0.0, "absorption_of_a_small_sphere_in_water_um2_per_um3": {"400 to 700 nm": 14, "700 to 1350 nm": 5.4}, "mean_interband_ε2_from_800_to_2500_nm": 27}, "ground_state": {"method": "r²SCAN", "program": "dft", "energy_above_hull_meV_per_atom": 8, "magnetic_order": "none"}, "notes_on_the_results": {"notes": ["The free electrons' plasma energy is 3.85 eV (2.4 across c and 5.7 along c). The plasmon is given for light polarised along c, where the crystal conducts best. That polarisation's ε₁ first rises through zero at 1.60 eV, but with an ε₂ of 17 that is too damped to count as a plasmon. The lowest zero that is sharp, or has little loss, is the plasmon at 15.57 eV.", "For light polarised along c, the ε₂ of the transitions between bands is already over 1 at 0.3 eV, the lowest energy that is looked at, so no onset is given. A clear window, in which it stays under 1 just above the plasmon, is looked for only where the plasmon lies under 5 eV.", "The absorption of a small sphere of it in water has no strong, clear peak between 0.5 and 5 eV, but rises to 59 μm² per μm³ by 5 eV. The sphere's plasmon needs ε₁ near −3.5 and a small ε₂.", "From 0.48 eV to 1.59 eV, ε₁ is negative for one polarisation and positive for another, and that is the widest of several such stretches. But to count as hyperbolic it has to be larger in size than ε₂ in both, and no such range is 0.05 eV wide. Within that stretch it comes nearest at 1.30 eV, where ε is 9.2 + 23i across c and −7.2 + 18i along c."]}, "run_times": {"this_property": ["r²SCAN single point with independent-particle optics (9 atoms, 468 k-points, 141 bands, k·p interpolation between the k-points): 97 s on 4 vCPUs (AMD EPYC)."]}}